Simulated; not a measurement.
{"material": "LaIrP", "space_group": "I4_1md (109)", "method": "Plane-wave PAW DFT in our DFT code, on a perfect, fully ordered crystal, which may really be disordered, or stable only at another pressure or temperature. The main method, r²SCAN, relaxed it at 0 K within its space group, and searched its primitive cell for a lower electronic or magnetic state. Its Fermi surface is in r²SCAN, PBEsol, LAK (the meta-GGA of Lebeda, Aschebrock and Kümmel), HSE06 and r²SCAN with spin–orbit coupling, all from that structure and any moments, with no further search. Spin–orbit coupling is left out unless it's named. The interpolated bands were cut into sheets at a row of energies, for a thermal mean at 295 K, and Chambers's formula was summed over the electrons' semiclassical orbits on them, without magnetic breakdown. Except in any section on phonons, the scattering isn't calculated. Every state is assumed to have either the same mean free path λ or the same relaxation time, whose size then cancels from the weak-field Hall coefficient. In r²SCAN with spin–orbit coupling the sheets are the program's coarser ones, since the run with the usual ones failed. The Hall tensors for assumed scattering in r²SCAN with spin–orbit coupling, at 295 K, and any bands' parts of them, come instead from further runs, in which our own code summed the weak-field limit of Chambers's formula over the sheets' triangles, with no orbits. Those sheets were cut at the usual accuracy, though in r²SCAN with spin–orbit coupling without the program's optional refinement.", "definitions": "The Hall tensor R is that of E = (R B) × J, and is negative for electrons. Its mean is a third of its trace. The Hall density is 1/|eR|, from that mean, and counts the carriers only for a single round pocket. ρλ is the resistivity times an equal path, and its mean is that of the mean conductivity. The Hall mobility is the size of the mean R over the mean resistivity, so in an anisotropic metal it mixes directions. It's left out where the anisotropy is extreme, or puts it above the mobility for every choice of axes. The ballistic conductance is per area of the named plane. x lies along a, y in the plane of a and b, and z at right angles to both.", "tests": "Our tests, as shares of a Hall tensor's largest component (or of 0.5e-10 m³/C, if that is more), for assumed scattering: in the main method, finer meshes and sheets moved about 4,000 metals' tensors at 0 K by a median 0.3%, about one in 100 by over 10%, and the worst by 56%. Our own sum over the triangles stands in for the orbits where the usual sheets failed, where ρλ differs over tenfold between directions, or where the tensors at 0 and 295 K lie very far apart. In PBEsol, VASP with BoltzTraP2 repeated 131 cells of up to 8 atoms within a median 2.5% for equal paths and 5% for equal times, though a tenth were over about 20% off, and the worst 73%. The finer settings moved the mean transverse magnetoresistance at 100 T nm by a median 0.3% of itself and up to 20%, where it's over 0.001%. HSE06's k-mesh is twice as coarse as the others', and neither it nor the phonons' meshes were tested.", "lab_check": "Our Hall coefficients missed their lab check, which was fixed beforehand for equal paths. In 15 nonmagnetic compounds at room temperature, two of them silicides and none an aluminide, the main method's differed from the measured ones by a median 59%, with one sign wrong, and 5 of 14 elements' signs were wrong too. For equal times the compounds' differed by 57%, with no sign wrong. With the phonons' own scattering they differed by 39%, with no sign wrong, in the 14 that gave a value. Most of the measurements are of films or were read off figures, and three doubtful ones were left out. Other studies of three of our worst misses, which we looked for only afterwards, differ from those used by up to tenfold and lie nearer to ours, so these figures may overstate our errors up to twofold.", "series": ["Crystals in I4_1md with 2 Ir, 2 La and 2 X in the primitive cell: Hall coefficients"], "doubts": ["Some of these results are doubtful; see the notes after them."], "with_the_phonons'_scattering": "Its phonons weren't calculated, so its stability is unchecked too.", "Hall_coefficient_at_295_K_for_assumed_scattering_1e-10_m3_C": {"r²SCAN": {"equal_mean_free_paths": {"field along a": 2.65, "field along c": 1.02, "mean": 2.1}, "equal_relaxation_times": {"field along a": 1.77, "field along c": -0.684, "mean": 0.951}}, "PBEsol": {"equal_mean_free_paths": {"field along a": 2.48, "field along c": 1.02, "mean": 1.99}, "equal_relaxation_times": {"field along a": 1.71, "field along c": -0.905, "mean": 0.836}}, "LAK": {"equal_mean_free_paths": {"field along a": 2.65, "field along c": 1.01, "mean": 2.1}, "equal_relaxation_times": {"field along a": 1.1, "field along c": -0.708, "mean": 0.5}}, "HSE06": {"equal_mean_free_paths": {"field along a": 2.9, "field along c": 0.95, "mean": 2.25}, "equal_relaxation_times": {"field along a": 1.17, "field along c": -0.41, "mean": 0.641}}, "r²SCAN with spin–orbit coupling": {"equal_mean_free_paths": {"field along a": 3.03, "field along c": 0.452, "mean": 2.17}, "equal_relaxation_times": {"field along a": 2.56, "field along c": -0.897, "mean": 1.41}}}, "its_mean_for_equal_paths": {"sign": "All 5 methods with a value have it positive, though they share that assumption.", "range_across_methods_1e-10_m3_C": 0.26, "as_percent_of_their_mean_size": 12.0}, "from_that_mean": {"r²SCAN": {"sign": "as of holes", "Hall_density_1e22_per_cm3": 2.97, "Hall_density_per_atom": 0.613, "Hall_mobility_for_each_nm_of_path_cm2_V_s": 1.08}, "PBEsol": {"sign": "as of holes", "Hall_density_1e22_per_cm3": 3.13, "Hall_density_per_atom": 0.647, "Hall_mobility_for_each_nm_of_path_cm2_V_s": 1.02}, "LAK": {"sign": "as of holes", "Hall_density_1e22_per_cm3": 2.97, "Hall_density_per_atom": 0.613, "Hall_mobility_for_each_nm_of_path_cm2_V_s": 1.07}, "HSE06": {"sign": "as of holes", "Hall_density_1e22_per_cm3": 2.77, "Hall_density_per_atom": 0.573, "Hall_mobility_for_each_nm_of_path_cm2_V_s": 1.15}, "r²SCAN with spin–orbit coupling": {"sign": "as of holes", "Hall_density_1e22_per_cm3": 2.87, "Hall_density_per_atom": 0.593, "Hall_mobility_for_each_nm_of_path_cm2_V_s": 1.05}}, "by_band_in_r²SCAN_for_equal_paths": {"about": "The bands near the Fermi level, upwards in energy, but for those with next to no part. Two that a screw axis sticks together on a face of the zone count as one.", "bands": [{"percent_of_the_conductivity": 9.6, "part_of_the_mean_Hall_coefficient_1e-10_m3_C": 1.51}, {"percent_of_the_conductivity": 51.0, "part_of_the_mean_Hall_coefficient_1e-10_m3_C": 2.13}, {"percent_of_the_conductivity": 39.4, "part_of_the_mean_Hall_coefficient_1e-10_m3_C": -1.54}]}, "magnetoresistance": {"about": "The rise of the resistivity in a field, in % and to no finer than 0.001, for equal paths. It depends only on the field times the path. A mean is over fields and currents along x, y and z. These values have no lab check.", "transverse_mean": {"r²SCAN": {"100 T nm": 2.0, "1000 T nm": 48.0}, "PBEsol": {"100 T nm": 2.0, "1000 T nm": 49.0}, "LAK": {"100 T nm": 2.0, "1000 T nm": 47.0}, "HSE06": {"100 T nm": 1.9, "1000 T nm": 44.0}, "r²SCAN with spin–orbit coupling": {"100 T nm": 2.2, "1000 T nm": 51.0}}, "longitudinal_mean": {"r²SCAN": {"100 T nm": 0.55, "1000 T nm": 11.0}, "PBEsol": {"100 T nm": 0.55, "1000 T nm": 11.0}, "LAK": {"100 T nm": 0.51, "1000 T nm": 10.0}, "HSE06": {"100 T nm": 0.51, "1000 T nm": 9.8}, "r²SCAN with spin–orbit coupling": {"100 T nm": 0.64, "1000 T nm": 11.0}}, "in_r²SCAN_at_100_T_nm": {"field along x": {"current along x": 0.49, "current along y": 1.1, "current along z": 3.6}, "field along y": {"current along x": 1.1, "current along y": 0.49, "current along z": 3.6}, "field along z": {"current along x": 1.2, "current along y": 1.2, "current along z": 0.65}}}, "Fermi_surface": {"r²SCAN": {"rho_lambda_1e-16_ohm_m2": {"along a": 17.6, "along c": 24.5, "mean": 19.5}, "mean_speed_1e5_m_s": 4.03, "ballistic_conductance_1e15_S_m2": {"(001)": 0.307, "(100)": 0.367, "(110)": 0.423, "(101)": 0.38, "(111)": 0.426}}, "PBEsol": {"rho_lambda_1e-16_ohm_m2": {"along a": 17.9, "along c": 24.1, "mean": 19.6}, "mean_speed_1e5_m_s": 3.71, "ballistic_conductance_1e15_S_m2": {"(001)": 0.311, "(100)": 0.362, "(110)": 0.419, "(101)": 0.376, "(111)": 0.422}}, "LAK": {"rho_lambda_1e-16_ohm_m2": {"along a": 17.6, "along c": 25.2, "mean": 19.6}, "mean_speed_1e5_m_s": 4.19, "ballistic_conductance_1e15_S_m2": {"(001)": 0.298, "(100)": 0.363, "(110)": 0.422, "(101)": 0.377, "(111)": 0.426}}, "HSE06": {"rho_lambda_1e-16_ohm_m2": {"along a": 17.3, "along c": 27.0, "mean": 19.6}, "mean_speed_1e5_m_s": 5.11, "ballistic_conductance_1e15_S_m2": {"(001)": 0.282, "(100)": 0.363, "(110)": 0.428, "(101)": 0.375, "(111)": 0.431}}, "r²SCAN with spin–orbit coupling": {"rho_lambda_1e-16_ohm_m2": {"along a": 18.7, "along c": 25.8, "mean": 20.6}, "mean_speed_1e5_m_s": 3.63, "ballistic_conductance_1e15_S_m2": {"(001)": 0.287, "(100)": 0.363, "(110)": 0.385, "(101)": 0.371, "(111)": 0.388}}}, "at_0_K": {"Hall_coefficient_1e-10_m3_C": {"r²SCAN": {"equal_mean_free_paths": {"field along a": 2.62, "field along c": 1.01, "mean": 2.08}, "equal_relaxation_times": {"field along a": 1.65, "field along c": -0.679, "mean": 0.873}}}, "largest_change_of_a_component_with_finer_meshes_and_sheets_in_r²SCAN": {"equal_mean_free_paths": {"1e-10_m3_C": 0.005, "percent_of_the_largest_component": 0.2}, "equal_relaxation_times": {"1e-10_m3_C": 0.002, "percent_of_the_largest_component": 0.1}}}, "copper_calculated_likewise": {"Hall_coefficient_at_295_K_1e-10_m3_C": {"with_the_phonons'_scattering": {"r²SCAN": -0.399, "PBEsol": -0.389, "RPBE": -0.477}, "equal_mean_free_paths": {"r²SCAN": -0.357, "PBEsol": -0.358, "LAK": -0.35, "HSE06": -0.375}, "equal_relaxation_times": {"r²SCAN": -0.452, "PBEsol": -0.453, "LAK": -0.444, "HSE06": -0.472}}, "transverse_magnetoresistance_at_100_T_nm_percent": {"r²SCAN": 0.027, "PBEsol": 0.027, "LAK": 0.027, "HSE06": 0.028}}, "structure_in_r²SCAN": {"conventional_cell": {"lengths_A": [4.1661, 4.1661, 14.2767], "angles_deg": [90.0, 90.0, 90.0]}, "primitive_vectors_A": [[-2.0831, 2.0831, 7.1384], [2.0831, -2.0831, 7.1384], [2.0831, 2.0831, -7.1384]], "fractional_sites": [["La", 0.9999, 0.9999, 0.0], ["La", 0.7499, 0.2499, 0.5], ["Ir", 0.4113, 0.4113, 0.0], ["Ir", 0.1613, 0.6613, 0.5], ["P", 0.579, 0.579, 0.0], ["P", 0.329, 0.829, 0.5]]}, "notes_on_the_results": {"doubts": ["In HSE06 the program warned of a possible lower state, with a gap or unpaired spins, though true metals can get that warning too. None was searched for.", "For a field along at least one axis, the Hall coefficient's sign depends on the scattering."]}, "run_times": ["relaxation of the crystal in our DFT code, with no result as it ran out of memory: 946 s on 32 vCPUs (AMD EPYC 9755).", "r²SCAN relaxation of the crystal, with a search for lower electronic states, in our DFT code (6 atoms): 1,789 s on 60 vCPUs (Intel Xeon).", "r²SCAN Fermi sheets at 295 K, with their orbits in a magnetic field, in our DFT code (6 atoms): 189 s on 16 vCPUs (Intel Xeon).", "r²SCAN Fermi sheets at 0 K, with their orbits in a magnetic field, in our DFT code, 2 runs (6 atoms): 84 to 240 s each on 16 vCPUs (Intel Xeon).", "PBEsol Fermi sheets at 295 K, with their orbits in a magnetic field, in our DFT code (6 atoms): 169 s on 16 vCPUs (Intel Xeon).", "LAK Fermi sheets at 295 K, with their orbits in a magnetic field, in our DFT code (6 atoms): 191 s on 16 vCPUs (Intel Xeon).", "HSE06 Fermi sheets at 295 K, with their orbits in a magnetic field, in our DFT code (6 atoms): 382 s on 16 vCPUs (Intel Xeon).", "r²SCAN with spin–orbit coupling Fermi sheets at 295 K, with their orbits in a magnetic field, in our DFT code, in which at least one calculation stopped for want of memory: 538 s on 16 vCPUs (Intel Xeon).", "r²SCAN with spin–orbit coupling Fermi sheets at 295 K, with their orbits in a magnetic field, in our DFT code (6 atoms): 505 s on 16 vCPUs (Intel Xeon).", "r²SCAN with spin–orbit coupling Fermi sheets at 295 K, for the sum over their triangles, in our DFT code (6 atoms): 401 s on 16 vCPUs (Intel Xeon)."]}